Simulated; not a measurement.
{"formula": "Ba4MnPu3O12", "space_group": "Fmm2", "property": "effective masses", "method": {"name": "r²SCAN without spin–orbit coupling or phonons, as the bare bands' conductivity masses, averaged over each edge's carriers at 300 K", "program": "The DFT code and BoltzTraP2 26.3.1"}, "notes": ["A carrier's mass is the harmonic mean over directions.", "The distance to the next band is the least at one k-point, among the states within 0.1 eV of the edge.", "The moments are held in their order, which a real crystal may have lost at 300 K. Another order, even of nearly the same energy, can halve or double a heavy mass.", "Values are capped at 50 mₑ. A heavier mass is only rough, and the interpolation's noise can make it far too light.", "The calculated cell is nearly 8 copies of a smaller one. That folds the bands, so the next band can be the same one, brought from another wavevector.", "In reality an actinide's 5f bands are much changed by spin–orbit coupling and by correlation, which are left out, so the figures for any edge that is made of them are only a rough guide.", "The remaining notes are on the crystal's structure and ground state.", "A partly filled 5f shell has several states in r²SCAN, and a calculation can end in one that is up to 0.1 eV per atom above the lowest, with another gap and another ranking of the magnetic orders. An order of the 5f electrons can distort a crystal far more here than it really does: in our tests it strained a cubic one by 3.5%.", "r²SCAN puts the filled 5f levels of plutonium too high and the empty ones too low, so the real gap may be much wider than r²SCAN's, as it was by 1.5 to 2 eV in our tests of three dioxides.", "With spin–orbit coupling a gap in r²SCAN is usually too narrow, so it needn't be nearer the real one than the gap without.", "r²SCAN can choose the wrong magnetic order, or give one to a crystal that really has none."], "caution": "Some of these results are doubtful; see the notes after them.", "structure": {"cell": {"a": 8.695, "b": 12.062, "c": 12.119}, "sites": [["Ba", "8b", 0.25, 0.25, 0], ["Ba", "8d", 0.2462, 0, 0.2483], ["Mn", "4a", 0, 0, 1], ["Pu", "4a", 0, 0, 0.5001], ["Pu", "8c", 0, 0.2492, 0.7504], ["O", "8b", 0.25, 0.25, 0.2494], ["O", "8c", 0, 0.1154, 0.1185], ["O", "8c", 0, 0.1174, 0.8851], ["O", "8c", 0, 0.1248, 0.3746], ["O", "8c", 0, 0.1258, 0.6241], ["O", "8d", 0.2362, 0, 0.5005]], "relaxed_in": "r²SCAN", "starting_structure": "a calculated one from the Alexandria database"}, "values": {"electron_mass_mₑ": 34, "electron_masses_by_direction_mₑ": {"along b": 23, "along a": 24, "along c": "over 50"}, "electron_density_of_states_mass_mₑ": 11, "effective_density_of_conduction_states_at_300_K_per_cm3": 8.6e+20, "distance_to_the_next_conduction_band_of_its_spin_eV": 0.07, "hole_mass_mₑ": 5.9, "hole_masses_by_direction_mₑ": {"along a": 2.0, "along b": "over 50", "along c": "over 50"}, "hole_density_of_states_mass_mₑ": 8.5, "effective_density_of_valence_states_at_300_K_per_cm3": 6.2e+20, "distance_to_the_next_valence_band_of_its_spin_eV": 0.02}, "ground_state": {"method": "r²SCAN", "program": "dft", "energy_above_hull_meV_per_atom": 75, "magnetic_order": "antiferromagnetic", "kind_of_order_is_decided_in_this_method": false}, "notes_on_the_results": {"notes": ["Electrons: 23.1 mₑ along b, 24.3 along a and 320 along c, with a harmonic mean of 34.3. Their density-of-states mass, with all bands and valleys, is 10.6 mₑ. At the edge's own wavevector, the next band of its spin lies 0.20 eV higher. Among the states within 0.1 eV of the edge, that vertical distance falls to about 0.07 eV.", "Holes: 2.02 mₑ along a, 92 along b and 580 along c, with a harmonic mean of 5.92. Their density-of-states mass, with all bands and valleys, is 8.47 mₑ. At the edge's own wavevector, the next band of its spin lies 0.07 eV lower. Among the states within 0.1 eV of the edge, that vertical distance falls to about 0.02 eV.", "The gap of these bands, 0.70 eV, is well under HSE06's, 2.46, so their edges may be other states than the real ones, or have other shapes.", "The remaining notes are on the crystal's structure and ground state.", "The crystal's structure is within 0.1 Å of space group I4/mmm.", "The crystal's relaxation began in space group Im-3m with 20 atoms in the primitive cell, and didn't keep that symmetry.", "The ground state's moments on plutonium are the spins alone, without the orbital moments that spin–orbit coupling brings. The real moments on plutonium, and their order, may be quite different, or they may vanish.", "The magnetic order is undecided, since the states that were compared may fill their orbitals differently.", "The ground state's band edges weren't searched for again with spin–orbit coupling, so its gap with that may be too wide."], "on_the_method": {"known_error": "We have no test on magnets or on bands as narrow as its electrons' and holes', whose masses depend strongly on the functional, and whose real carriers often hop as small polarons."}}, "run_times": {"this_property": ["r²SCAN single point with band energies, 8 runs (40 atoms, 75 k-points, spin-polarised): from 12 min (bands at 1 k-point) to 32 min (bands at 168 k-points) on 16 vCPUs (Intel Xeon), summing to 3.3 h.", "BoltzTraP2, band interpolation and Boltzmann transport (40 atoms, 22 bands, 308 irreducible k-points): 5 s on 4 vCPUs (AMD EPYC).", "Together these used 52 vCPU-hours."]}}